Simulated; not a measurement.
{"formula": "FeOF", "space_group": "Pmn2_1", "property": "refractive index and optical absorption", "method": {"name": "r²SCAN+U by independent particles, moved to HSE06's gap, without excitons, local fields, phonons or spin–orbit coupling", "program": "dft", "known_error": "We have no test on magnets, and in our tests on 54 other crystals with direct gaps over 1.2 eV, it missed the refractive index measured below the gap by 3% on average."}, "notes": ["In a magnet one shift for all transitions is crude, and those within an ion's own shell, which colour many such crystals, are missing.", "The onsets share the error of HSE06's gap. In our tests on 44 magnetic insulators of 3d metals, HSE06 missed the measured gap, mostly an edge of absorption, by 0.7 eV on average, and was usually too wide.", "Coordinates of k are in the reciprocal axes of the conventional cell.", "The remaining notes are on the crystal's structure and ground state.", "A non-collinear magnetic order, of which none was calculated, may be lower.", "In our tests on oxides, the gap in r²SCAN with a U missed measured ones by 0.5 eV on average, and was about as often too wide as too narrow.", "r²SCAN+U can choose the wrong magnetic order, or give one to a crystal that really has none."], "structure": {"cell": {"a": 3.044, "b": 4.641, "c": 4.695}, "sites": [["Fe", "2a", 0, 0.2078, 0], ["O", "2a", 0, 0.9474, 0.3061], ["F", "2a", 0, 0.5494, 0.7]], "relaxed_in": "r²SCAN+U (U = 2.5 eV on Fe)", "starting_structure": "a calculated one from the Materials Project"}, "values": {"refractive_index_at_long_wavelengths": 1.98, "electronic_permittivity": 3.93, "refractive_index_at_589_nm": 2.07, "refractive_index_at_589_nm_by_polarisation": {"along a": 2.14, "along b": 1.94, "along c": 2.11}, "birefringence_at_long_wavelengths": 0.173, "birefringence_at_589_nm": 0.203, "abbe_number": 16, "onset_of_direct_absorption_at_1_per_μm_eV": 4.01, "onset_above_band_gap_eV": 0.11, "onset_of_direct_absorption_at_10_per_μm_eV": 4.08, "direct_absorption_at_589_nm_per_μm": 0, "efficiency_of_an_ideal_solar_cell_0.5_μm_thick_by_direct_absorption_percent": 0.0}, "ground_state": {"method": "r²SCAN+U", "program": "dft", "energy_above_hull_meV_per_atom": 7, "magnetic_order": "antiferromagnetic"}, "notes_on_the_results": {"notes": ["Every transition is moved up by 1.10 eV, which makes the least direct gap 3.99 eV, as in HSE06. The band gap in HSE06 is 3.90 eV, and without phonons nothing is absorbed between the two.", "The transition across r²SCAN+U's least direct gap, at the zone-boundary point k = (0, 0.5, 0), is forbidden or nearly so: its Kane energy 2|p|²/m is under 0.01 eV. No transition at that point up to 3.0 eV higher has a mean Kane energy of 1 eV. But absorption is strong just above that gap, so the transition across the least direct gap doesn't describe the edge.", "The polarisations' onsets lie close together: their spread, from where one reaches 1 per μm to where all do, is 0.04 eV.", "Up to 11 eV, the mean ε₂, smoothed, has 5 peaks, of which the lowest in energy and the most prominent are 5.6 at 4.6 eV, 4.8 at 5.7 eV, 3.8 at 6.7 eV and 4.8 at 7.9 eV."]}, "run_times": {"this_property": ["HSE06 single point with band energies (6 atoms, 175 k-points, bands at 12 k-points, spin-polarised): 26 s on 16 vCPUs (AMD EPYC).", "r²SCAN+U single point with independent-particle optics, 2 runs (6 atoms, 540 k-points, spin-polarised): 76 s (1 k-point for the optics, 20 empty bands) and 8.6 min (27 empty bands) on 4 vCPUs (AMD EPYC).", "Together these used 47 vCPU-minutes."]}}